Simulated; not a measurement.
{"formula": "RbPbCl3", "space_group": "R-3", "property": "spin–orbit splittings at the band edges", "method": {"name": "r²SCAN with spin–orbit coupling", "program": "dft", "known_error": "In our tests on 11 semiconductors with no atom heavier than tellurium, r²SCAN's split-off energies were typically 5% under the measured ones (in Carrier and Wei, arXiv:cond-mat/0403409), while its gaps are usually too narrow, and its spin splittings have had only one test against measurement (Sakano et al., arXiv:1205.3005)."}, "notes": ["The bands, and so the gap, were made self-consistent with spin–orbit coupling, with no atom moved.", "The crystal has an inversion, which with time reversal keeps every level twofold, so no band's spins are split.", "The ground state's gap with the coupling is from another run, whose band edges were sought in another way.", "Coordinates of k are in the reciprocal axes of the conventional cell.", "The remaining notes are on the crystal's structure and ground state.", "Without spin–orbit coupling, the gap in r²SCAN+rVV10 of a halide of Tl or Pb is typically about 10% too narrow.", "With spin–orbit coupling a gap in r²SCAN+rVV10 is usually too narrow, so it needn't be nearer the real one than the gap without."], "caution": "The crystal's structure or ground state is in some doubt; see the notes after the results.", "values": {"r²SCAN_gap_without_the_coupling_eV": 4.08, "r²SCAN_gap_with_the_coupling_eV": 3.52, "valence_top_at": "Γ", "conduction_bottom_at": "zone-boundary point k = (0, 0, 1.5)", "valence_spin_splitting_meV": 0, "valence_spin_splitting_coefficient_α_eV_Å": 0, "conduction_spin_splitting_meV": 0, "conduction_spin_splitting_coefficient_α_eV_Å": 0}, "structure": {"cell": {"a": 7.688, "c": 20.711}, "sites": [["Rb", "6c", 0, 0, 0.1361], ["Pb", "6c", 0, 0, 0.3428], ["Cl", "18f", 0.0286, 0.3997, 0.9215]], "relaxed_in": "r²SCAN+rVV10", "starting_structure": "a calculated one from the Alexandria database"}, "ground_state": {"method": "r²SCAN+rVV10", "program": "dft", "energy_above_hull_meV_per_atom": 60, "magnetic_order": "none"}, "notes_on_the_results": {"notes": ["Without the coupling, neither edge is a threefold level that lies clear of the other bands, so no split-off energy is given.", "The remaining notes are on the crystal's structure and ground state.", "Another structure of this formula, one built by analogy with a form of RbPbI₃, in space group Pnma, lies 42 meV per atom below the crystal."]}, "run_times": {"this_property": ["r²SCAN single point, 2 runs (10 atoms): 6 s (3×3×3 k-mesh) and 12 s (5×5×5 k-mesh) on 4 vCPUs (Intel Xeon).", "r²SCAN single point with band energies, 2 runs (10 atoms, 3×3×3 k-mesh): 8 s (bands at 6 k-points) and 14 s (bands at 51 k-points) on 4 vCPUs (Intel Xeon).", "r²SCAN+SOC single point with band energies (10 atoms, 3×3×3 k-mesh, with a search for the band edges over many further k-points): 11 s on 16 vCPUs (Intel Xeon).", "Together these used 5.6 vCPU-minutes."]}}